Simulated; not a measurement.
{"formula": "Cd2GeSiP4", "space_group": "I-4", "property": "self-trapping of a carrier as a small polaron", "of": {"carrier": "electron"}, "method": {"name": "r²SCAN supercell at one k-point, searched from several distortions in PBEsol, with the carrier's self-interaction avoided by taking its energy from an orbital of the distorted, neutral cell and its forces from a run with a twentieth of it", "program": "VASP 6.6.1, with our DFT code for the permittivities", "known_error": "In 34 cases in oxides and halides, of which only three were free holes, it agreed with measurement on whether a carrier traps itself."}, "notes": ["A starting distortion around a single atom was calculated for Ge and Cd, and for no other element.", "Only a few of the crystal's bonds and sites were distorted, so a trap elsewhere isn't ruled out.", "The remaining notes are on the crystal's structure and ground state.", "The gap in r²SCAN is typically 20 to 30% too narrow, by our tests."], "values": {"trapping_energy_eV": 0.0}, "structure": {"cell": {"a": 5.728, "c": 10.65}, "sites": [["Cd", "2a", 0, 0, 0], ["Cd", "2c", 0, 0.5, 0.25], ["Ge", "2b", 0, 0, 0.5], ["Si", "2d", 0, 0.5, 0.75], ["P", "8g", 0.2101, 0.2561, 0.628]], "relaxed_in": "r²SCAN", "starting_structure": "a calculated one from the Open Quantum Materials Database"}, "ground_state": {"method": "r²SCAN", "program": "our DFT code", "energy_above_hull_meV_per_atom": 0, "magnetic_order": "none"}, "notes_on_the_results": {"notes": ["The supercell has 48 atoms, and its images lie 10.5 Å apart. In that cell, at one mean-value k-point, away from Γ, VASP relaxed three starting distortions with PBEsol, in which none bound the electron, and then the likeliest of them with r²SCAN. In r²SCAN, at that k-point, the undistorted cell's lowest empty orbital is 49% on P, 34% on Ge and 13% on Cd, counting only what lies within spheres about the atoms, which would miss much of it if it is s-like.", "No self-trapped electron was found. From the likeliest starting structure it spread too far to count as localised in both functionals, even when the forces that it exerts on the atoms were artificially increased. So the trapping energy is given as 0. A large polaron, wider than the cell, isn't ruled out."]}, "run_times": {"this_property": ["Our DFT code, r²SCAN single point (8 atoms, 4×4×4 k-mesh): 10 s on 4 vCPUs (AMD EPYC).", "Our DFT code, r²SCAN DFPT Γ-point phonons, permittivity and Born charges with their ground state (8 atoms, 5×5×5 k-mesh, further k-points of its own for the field's response): 30 s on 16 vCPUs (AMD EPYC).", "pydefect, finite-size charge corrections: 3 s on 4 vCPUs (Intel Xeon)."]}}